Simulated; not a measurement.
{"formula": "CsVO3", "space_group": "Pbcm", "property": "Seebeck coefficient against doping and temperature", "of": {"carriers": "electrons"}, "method": {"name": "Boltzmann equation at a constant relaxation time, on r²SCAN's bands with spin–orbit coupling", "program": "The DFT code and BoltzTraP2 26.3.1", "known_error": "In our only tests with gaps over 1 eV in r²SCAN, on three oxides and TiCoSb, whose gaps reach 2.2 eV, it fell short of all 14 measured coefficients, typically by a third. Our checks add no k-points between the lines that a note describes, so a value can occasionally be off by several times what they show, above all where many bands cross near an edge, as in a supercell."}, "notes": ["Each mass is that of one parabolic band with as many electrons and the same conductivity or Seebeck coefficient.", "While one sign of carrier conducts, the coefficient depends on how the relaxation time changes with energy, and not on its length. The second set of values has scattering in proportion to the density of states, which in doped crystals missed measurements by more, nearly always falling short, and sometimes had the wrong sign.", "Doping only moves the Fermi level in the static crystal's bands, which is crude at 10²¹ per cm³. Phonon drag and polarons are left out, and whether the crystal can be so doped or so heated isn't calculated.", "The remaining notes are on the crystal's structure and ground state.", "In a chromate or an alkali metal's vanadate, the gap in r²SCAN can be too wide, as four were by 15 to 23% in our tests."], "caution": "Some of these results are doubtful; see the notes after them.", "structure": {"cell": {"a": 5.458, "b": 12.305, "c": 5.783}, "sites": [["Cs", "4d", 0.0859, 0.0977, 0.25], ["V", "4d", 0.4494, 0.8279, 0.25], ["O", "4c", 0.4588, 0.25, 0], ["O", "4d", 0.1514, 0.8471, 0.25], ["O", "4d", 0.4102, 0.4451, 0.25]], "relaxed_in": "r²SCAN", "starting_structure": "a measured one from the Crystallography Open Database"}, "values": {"net_doping_per_cm3": [1e+18, 1e+19, 1e+20, 1e+21], "seebeck_coefficient_microvolt_per_K": {"300 K": [-771, -573, -376, -183], "600 K": [-818, -619, -421, -220], "900 K": [-836, -637, -438, -237]}, "seebeck_coefficient_with_scattering_by_density_of_states_microvolt_per_K": {"300 K": [-748, -550, -357, -197], "600 K": [-841, -643, -445, -249], "900 K": [-866, -668, -469, -269]}, "seebeck_coefficient_by_axis_microvolt_per_K": {"a": {"300 K": [-716, -518, -321, -131], "600 K": [-778, -580, -382, -185], "900 K": [-822, -624, -426, -230]}, "b": {"300 K": [null, null, null, null], "600 K": [null, null, null, null], "900 K": [null, null, null, null]}, "c": {"300 K": [-777, -578, -381, -187], "600 K": [-821, -622, -424, -222], "900 K": [-838, -639, -440, -239]}}, "conductivity_over_relaxation_time_1e18_per_ohm_m_s": {"300 K": [0.0039, 0.039, 0.39, 3.6], "600 K": [0.0035, 0.035, 0.35, 3.5], "900 K": [0.0034, 0.034, 0.33, 3.3]}, "conductivity_over_relaxation_time_by_axis_1e18_per_ohm_m_s": {"a": {"300 K": [0.0004, 0.004, 0.039, 0.3], "600 K": [0.00024, 0.0024, 0.024, 0.21], "900 K": [0.0002, 0.002, 0.02, 0.19]}, "b": {"300 K": [null, null, null, null], "600 K": [null, null, null, null], "900 K": [null, null, null, null]}, "c": {"300 K": [0.01, 0.1, 1.0, 9.7], "600 K": [0.0095, 0.095, 0.95, 9.4], "900 K": [0.0091, 0.091, 0.91, 9.0]}}, "fermi_level_above_the_conduction_band_bottom_eV": {"300 K": [-0.17, -0.11, -0.05, 0.02], "600 K": [-0.39, -0.27, -0.15, -0.02], "900 K": [-0.61, -0.44, -0.25, -0.06]}, "conductivity_mass_in_electron_masses": {"300 K": [7.2, 7.2, 7.3, 7.7], "600 K": [8.0, 8.0, 8.0, 8.1], "900 K": [8.4, 8.4, 8.4, 8.5]}, "seebeck_mass_in_electron_masses": {"300 K": [8.6, 8.6, 8.6, 8.3], "600 K": [6.2, 6.2, 6.1, 5.7], "900 K": [4.7, 4.7, 4.7, 4.4]}, "highest_power_factor_over_relaxation_time_1e10_W_per_m_K2_s": {"300 K": 12, "600 K": 17, "900 K": 19}, "doping_at_that_power_factor_per_cm3": {"300 K": 1e+21, "600 K": 1e+21, "900 K": 1e+21}, "seebeck_coefficient_at_that_power_factor_microvolt_per_K": {"300 K": -183, "600 K": -220, "900 K": -237}, "gap_of_these_bands_eV": 3.48}, "ground_state": {"method": "r²SCAN", "program": "dft", "energy_above_hull_meV_per_atom": 0, "magnetic_order": "none"}, "notes_on_the_results": {"notes": ["The electrons are so heavy that they may hop rather than move in bands, which the calculation assumes.", "The bands have a gap of 3.48 eV, against a gap of 3.49 eV without spin–orbit coupling.", "The sums count the calculated bands' states within 1.2 eV of the band edges, with BoltzTraP2's limit on the Fermi function's argument (fd._FD_XMAX) set to 60. For the second set, our script finds the mean squared velocity at each energy in bins of 0.005 meV, on up to eight randomly shifted k-meshes.", "BoltzTraP2 interpolated the bands from 405 k-points that symmetry leaves distinct, and misses further points near the edges by about 1 meV. The crystal's lattice planes lie up to 12.3 Å apart, so each k-point near a band edge was put on a line of 16 across the zone, at right angles to those planes. As a check, the sums were repeated with lines of half as many, and with a Fourier series that is smoother from one line to the next, each time with other random shifts. That changes the given tables of Seebeck coefficients and conductivities by 2% or less, with a coefficient's size taken as at least 86 μV/K and at most 500. Any that it changes by over 5%, or doesn't give, is null, as is an axis's coefficient wherever its conductivity is. So is any mass or power factor that rests on one, or itself changes by over 10%, or whose best doping isn't settled.", "The values without an axis are for grains of all orientations side by side. It can conduct under 5% as well along a as it does at best, so the coefficient there is of little use.", "The highest power factor is sought among the dopings of 10¹⁷ to 10²¹ per cm³ that give the coefficient the carriers' own sign, and leave the Fermi level within 0.5 eV of the gap. At 300, 600 and 900 K it is still rising at one of those limits.", "The remaining notes are on the crystal's structure and ground state.", "Learned potentials relaxed some other structures of this formula and put them higher, and DFT didn't calculate them, so one may still be lower."]}, "run_times": {"this_property": ["r²SCAN+SOC single point with band energies, 2 runs (20 atoms, 24 k-points): 27 s (bands at 27 k-points) and 69 s (bands at 101 k-points) on 16 vCPUs (AMD EPYC).", "r²SCAN+SOC single point with band energies, 2 runs (20 atoms, 24 k-points): 61 s (bands at 161 k-points) and 4.4 min (bands at 162 k-points) on 16 vCPUs.", "BoltzTraP2, band interpolation and Boltzmann transport, 3 runs (20 atoms, 22 bands): from 25 s (225 irreducible k-points) to 29 s (405 irreducible k-points) on 4 vCPUs (AMD EPYC), summing to 83 s.", "Together these used 2.0 vCPU-hours."]}}